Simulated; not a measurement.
{"formula": "TbRh3C", "space_group": "Pm-3m", "property": "electric field gradients and quadrupole couplings", "method": {"name": "r²SCAN", "program": "our DFT code", "known_error": "In our tests on 74 crystals, 83 quadrupole couplings of various elements lay typically 10% from the measured ones, and within 25% four times in five, though small ones can be far off."}, "notes": ["The gradients are for atoms at rest. Vzz is the tensor's principal value of largest size.", "In our tests on five metals of lanthanides with 4f in the core, each relaxed in both codes, our DFT code's and VASP's gradients at atoms other than the lanthanide and Pt differed by up to a quarter, and small ones and their asymmetries by more.", "The remaining notes are on the crystal's structure and ground state.", "Tb is calculated as trivalent, with its 4f electrons held in the core, so their moment and levels are left out. Its PAW file is pslibrary's, regenerated with an added f projector that was set by agreement with VASP."], "structure": {"cell": {"a": 4.151}, "sites": [["Tb", "1a", 0, 0, 0], ["Rh", "3c", 0, 0.5, 0.5], ["C", "1b", 0.5, 0.5, 0.5]], "relaxed_in": "r²SCAN", "starting_structure": "a calculated one from the Materials Project"}, "values": {"sites": {"Tb": {"Vzz_1e21_V_per_m2": 0.0}, "Rh": {"Vzz_1e21_V_per_m2": 0.27, "asymmetry": 0.0, "Vzz_axis": "along ⟨100⟩ (towards a neighbouring C)"}, "C": {"Vzz_1e21_V_per_m2": 0.0}}}, "ground_state": {"method": "r²SCAN", "program": "our DFT code", "energy_above_hull_meV_per_atom": 12, "magnetic_order_without_4f_moments": "none"}, "notes_on_the_results": {"notes": ["Among the atoms of Rh, Vzz lies along 3 different directions.", "By Löwdin's projections, Rh's d orbitals hold 8.29 electrons, and dxy + dx²−y² − (dxz + dyz)/2 − dz² is +0.53, with z along the axis of Vzz. These counts move charge from anions to cations, so they compare only between sites with like neighbours, and to about 0.03 electron. A positive imbalance makes Vzz more positive, but uneven p orbitals, which aren't counted, often outweigh it."]}, "run_times": {"this_property": ["Our DFT code, r²SCAN single point with electric field gradients, 2 runs (5 atoms): 10 s (2,916 k-points) and 13 s (5,488 k-points) on 4 vCPUs.", "Our DFT code, r²SCAN single point (5 atoms, 1,372 k-points): 5 s on 4 vCPUs (AMD EPYC).", "Together these used 1.9 vCPU-minutes."]}}